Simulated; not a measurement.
{"formula": "MgCdSe2", "space_group": "P-4m2", "property": "point defect", "of": {"defect": "Mg on Cd's site"}, "method": {"name": "r²SCAN+rVV10 supercell at one k-point, searched from several starting structures in PBEsol, corrected for its size, and set against HSE06's band edges", "program": "VASP 6.6.1, with our DFT code for the band edges and the permittivity, and pydefect 0.10.1 for the correction", "known_error": "This sort of defect wasn't checked systematically, but donors' levels deeper than 0.1 eV were 0.4 eV from measured ones on average, and anion vacancies' 0.6 eV; formation energies were 0.5 eV off for Schottky and Frenkel pairs, nearly all in halides, and a like calculation of neutral oxygen vacancies was 0.8 eV off."}, "notes": ["Charges from +2 to −2 were calculated, in a supercell of 48 atoms whose images lie 11.3 Å apart. There, at one k-point, VASP relaxed 13 defect structures with PBEsol, and then, with r²SCAN+rVV10, the best at each charge that the defect held. A relaxation stops, often at its first step in the second functional, once it is predicted to gain under 4 meV more in the first or 8 meV in the second, and that gain is counted. One that runs out of steps may have up to 50 meV left. The size correction (after Kumagai and Oba) uses a static permittivity of 7.9 to 8.1 by axis.", "The remaining notes are on the crystal's structure and ground state.", "The gap in r²SCAN+rVV10 is typically 20 to 30% too narrow, by our tests."], "values": {"host_band_gap_eV": 2.49, "stable_charges": [0], "transition_levels": [], "formation_energy_with_fermi_level_at_valence_band_top_eV": {"+2": 0.78, "0": 0.01}, "formation_energy_with_fermi_level_in_mid_gap_eV": 0.01, "growth_for_these_energies": {"favours_the_defect": "most", "chemical_potentials_from_elements_at_0_K_eV": {"Mg": -1.49, "Cd": 0.0}, "in_equilibrium_with": ["the phases into which the crystal would decompose, in its place", "solid MgSe from the Materials Project"]}}, "structure": {"cell": {"a": 4.259, "c": 5.991}, "sites": [["Mg", "1a", 0, 0, 0], ["Cd", "1c", 0.5, 0.5, 0.5], ["Se", "2g", 0, 0.5, 0.2388]], "relaxed_in": "r²SCAN+rVV10", "starting_structure": "a calculated one, made by putting other elements into a structure from the Materials Project or the Crystallography Open Database and relaxing it with the learned potential PET-OMat"}, "ground_state": {"method": "r²SCAN+rVV10", "program": "our DFT code", "energy_above_hull_meV_per_atom": 14, "magnetic_order": "none"}, "notes_on_the_results": {"notes": ["Aligned by the mean electrostatic potential, HSE06's valence-band top lies 0.30 eV below r²SCAN+rVV10's, and its conduction-band bottom 0.17 eV above r²SCAN+rVV10's, whose gap is 2.02 eV with the supercell's settings. Unless it is said below, a deep level stays put while those edges move, so its depth changes by that edge's shift.", "The defect is neutral at every Fermi level, with no level in the gap. No positive state was found to be stable in the gap (though the crossing (+2/0) lies only 0.38 eV inside the valence band).", "At a charge of 0, it has 4 Se at 2.59 Å, where Cd had 4 Se at 2.64 Å.", "At a charge of +2 it or the atoms near it can rearrange, but the best such structure that was found misses being stable by 0.77 eV where it comes nearest: it has 4 Se at 2.47 to 2.63 Å, where Cd had 4 Se at 2.64 Å, and lies 0.5 Å off the site, and 2 Se atoms have moved 0.9 Å off their sites.", "These energies put the crystal 14 meV per atom above its competing phases, which is within the functional's error, so the chemical potentials are those at which those phases coexist.", "An electron that might trap itself beside it wasn't sought. Places off the site weren't searched at a charge of 0, and so small an ion may lie lower at one. Only the nearest neighbours are listed, so longer bonds may be left out. HSE06 often makes so wide a gap too narrow, by a few tenths of an eV or, in the widest, by over 2 eV, so levels may lie further from one edge or both than is given, and one just inside the true gap may be missed. The edges' error also passes into the formation energies of charged states, and of those with a shallow or localised carrier."]}, "run_times": {"this_property": ["Our DFT code, r²SCAN single point, 2 runs (4 atoms): 3 s (96 k-points) and 7 s (360 k-points) on 4 vCPUs (Intel Xeon).", "Our DFT code, r²SCAN single point with band energies, 3 runs (4 atoms): from 4 s (96 k-points, bands at 3 k-points) to 7 s (96 k-points, bands at 78 k-points) on 4 vCPUs (Intel Xeon), summing to 16 s.", "Our DFT code, HSE06 single point (4 atoms, 108 k-points): 14 s on 16 vCPUs (Intel Xeon).", "Our DFT code, r²SCAN DFPT Γ-point phonons, permittivity and Born charges with their ground state (4 atoms, 150 k-points, 600-point k-mesh for the field's response in a reduced basis): 3.1 min on 4 vCPUs (Intel Xeon).", "pydefect, finite-size charge corrections, 16 runs: 2 to 3 s each on 4 vCPUs, summing to 38 s.", "Its runs, timed or not, include those on the perfect crystal, and any on an element, but not those behind its hull of competing phases."]}}